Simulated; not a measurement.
{"what": "The passage of one Mg atom through graphene with a divacancy whose 4 rim atoms are replaced by O.", "series": ["Metals through graphene with a divacancy whose 4 rim atoms are replaced by O (the metal changes)", "Mg through openings in graphene (the opening changes)"], "method": "Plane-wave PAW DFT in our DFT code, with a smooth cutoff about 540 eV, Gaussian smearing of 0.05 eV, a dipole correction and a search for lower electronic states at each minimum and top. Structures, and every value that names no other method, are from r²SCAN+rVV10 on a shifted 2×2 k-mesh, at its own lattice constant. The values of HSE06+rVV10, rev-vdW-DF2, RPBE are single points at those structures, and not their own minima or saddles. HSE06's rVV10 has our DFT code's own fitted damping. RPBE has no dispersion. Each value under energies includes the change that r²SCAN+rVV10 gave on a shifted 4×4 k-mesh. The periodic cell is neutral, with one guest, and the sheet free-standing, with no substrate, metal film or field. Energies are static, with no zero-point or thermal terms, and with collinear spin and no spin–orbit coupling.", "search": "The learned potential PET-MAD-S 1.6 proposed the structures: it dropped the atom on up to ten spots of each face (or of one, where they're alike) and put it at 16 random places in the sheet, all within 2.5 Å of the defect's middle, and relaxed 1 way through, of which 1 had its minima relaxed in DFT. The minima and tops given here were then relaxed in r²SCAN+rVV10, with every atom free and the cell fixed, the tops by a climbing elastic band. The atom was also dropped into the widest channel in r²SCAN+rVV10 itself. The path is the lowest over all those hops, which may be joined through copies by symmetry. Hops that looked far lower than the highest weren't climbed. No path was tried on which the atom stays behind in place of one of the sheet's, so a lower route may exist.", "lab_check": "The barriers are unchecked, as we found no measured one for a metal's passage through a known opening. Against related measurements, mostly on supported sheets or bulk crystals, r²SCAN+rVV10 missed two of our marks. Taking a top under the free atom's energy plus 0.3 eV as passable, it gave 4 of 5 reported outcomes (3 of them inferred with DFT's help), but not the only one that was blocked, Au at bilayer silica. For K on graphene it gave a binding 46% (0.46 eV) stronger, and a height just over 7% lower, than those on graphite, against marks of 25% and 7%. It met our marks on 6 bond lengths in graphene's holes (1.2% off on average; 4 are EXAFS fits of N-doped carbon powders) and on adatoms' sites and magnetism (5 of 6 right, but not Co's site).", "known_errors": "The search can miss a lower path or minimum. A second one, with other random starts and twice the effort, moved 5 of 58 random cases' barriers by over 0.1 eV: one down by 0.4 eV (53%), and four up by 8 to 14%. Another learned potential led DFT to a barrier over 0.1 eV lower in 2 of 27 (by 4 to 5%), and to such a deeper minimum in 1 of 28 (by 7% of its binding). Cells about twice as large moved 10 barriers by 0.05 eV on average (1.5% of their mean, but 45% of the smallest), and their binding energies by up to 7%, though the cases that depend most on the k-mesh weren't among them. In 4 cases VASP, on the same structures, differed by up to 0.02 eV in the barrier (at most 8%) and up to 0.13 eV in the binding energy (29% of that one).", "definitions": "A minimum counts if the guest has pulled none of the sheet's atoms from its place and lies within 3.3 Å of the defect's axis, or else only where no other was found. A landing is the lowest such one that an atom dropped from that side relaxed into, which can lie within the sheet, or at which the proposed paths stopped at over 0.5 Å from the middle on that side, if the way from there has the same top. A barrier is the path's top over that landing, so it leaves out the energy to get away again afterwards. The binding energy is the free atom's and the empty sheet's, less that of the deepest minimum that counts, which needn't lie on the path. A height is over the sheet's middle plane, as that lies about the atom. The solid metal is hcp Mg.", "doubts": ["Some of these results are doubtful; see the notes after them."], "empty_sheet": {"cell": "C66O4", "unstrained_lattice_constant_A": 2.455, "faces_are_alike": true, "widest_straight_channel_radius_to_the_nuclei_A": 1.9, "buckling_A": 0.01, "cell_moment_muB": {"r²SCAN+rVV10": 0.0, "HSE06+rVV10": 0.0, "rev-vdW-DF2": 0.0, "RPBE": 0.0}, "work_function_of_the_upper_face_eV": 3.96, "about": "This is the lowest form that was found from starts near the plain cut. One whose atoms have hopped to other sites could be lower.", "largest_move_as_the_opening_relaxed_A": 0.1}, "free_atom_moment_muB": {"r²SCAN+rVV10": 0.0, "HSE06+rVV10": 0.0, "rev-vdW-DF2": 0.0, "RPBE": 0.0}, "outcome": "In r²SCAN+rVV10 the opening holds the atom 0.6 eV more tightly than the perfect sheet does, so getting away costs more than passing.", "energies": {"barrier_from_above_eV": {"r²SCAN+rVV10": 0.1, "HSE06+rVV10": 0.08, "rev-vdW-DF2": 0.16, "RPBE": 0.3}, "binding_energy_eV": {"r²SCAN+rVV10": 0.79, "HSE06+rVV10": 0.53, "rev-vdW-DF2": 0.36, "RPBE": -0.24}, "top_over_the_free_atom_eV": {"r²SCAN+rVV10": -0.68, "HSE06+rVV10": -0.45, "rev-vdW-DF2": -0.19, "RPBE": 0.54}, "deepest_minimum_over_the_solid_metal_eV": {"r²SCAN+rVV10": 1.03}, "top_over_the_solid_metal_eV": {"r²SCAN+rVV10": 1.13}, "deepest_minimum_over_an_adatom_on_the_perfect_sheet_eV": {"r²SCAN+rVV10": -0.64, "HSE06+rVV10": -0.36, "rev-vdW-DF2": -0.2, "RPBE": 0.19}, "top_over_an_adatom_on_the_perfect_sheet_eV": {"r²SCAN+rVV10": -0.54, "HSE06+rVV10": -0.28, "rev-vdW-DF2": -0.04, "RPBE": 0.49}}, "agreement": {"barrier_from_above": "The 4 functionals span 0.22 eV (220% of r²SCAN+rVV10's value), and agree on the sign.", "binding_energy": "The 4 functionals span 1.03 eV (130% of r²SCAN+rVV10's value), and differ in sign.", "top_over_the_free_atom": "The 4 functionals span 1.22 eV (179% of r²SCAN+rVV10's value), and differ in sign."}, "landing_from_above": {"height_A": 1.11, "nearest_neighbours_A": {"O": [2.16, 2.16, 2.16, 2.16]}, "guest_hirshfeld_moment_muB": 0.76, "guest_bader_charge_e": 1.05, "largest_move_of_a_sheet_atom_A": 0.12, "cell_moment_muB": {"r²SCAN+rVV10": 1.0, "HSE06+rVV10": 1.0, "rev-vdW-DF2": 1.0, "RPBE": 1.0}, "about_the_moments": "On the finer k-mesh r²SCAN+rVV10 gives the cell 1.38 μB, so these moments, and the splitting of any levels, come partly from the coarser one.", "work_function_of_the_upper_face_eV": 3.9}, "top_of_the_path": {"height_A": 0.59, "nearest_neighbours_A": {"O": [1.96, 1.96, 1.97, 1.97]}, "guest_hirshfeld_moment_muB": 0.0, "guest_bader_charge_e": 1.78, "largest_move_of_a_sheet_atom_A": 0.16, "cell_moment_muB": {"r²SCAN+rVV10": 0.0, "HSE06+rVV10": 0.0, "rev-vdW-DF2": 0.52, "RPBE": 0.64}, "work_function_of_the_upper_face_eV": 3.04, "energy_of_bending_the_sheet_alone_eV": 0.64}, "path": {"about": "From above to below, in r²SCAN+rVV10, without the finer mesh. Energies count from the landing from above, and the images' include the smearing's entropy.", "steps": [{"minimum_eV": 0.0, "height_A": 1.11, "nearest_neighbours_A": {"O": [2.16, 2.16, 2.16, 2.16]}}, {"hop": "climbed", "top_eV": 0.23, "images_height_A": [1.11, 0.59, 0.1, -0.36, -1.11], "images_eV": [0.0, 0.22, 0.15, 0.15, 0.0], "images_cell_moment_muB": [1.0, 0.8, 0.0, 0.0, 1.0]}, {"minimum_eV": 0.0, "height_A": -1.11, "nearest_neighbours_A": {"O": [2.16, 2.16, 2.16, 2.16]}}], "crosses_this_far_from_the_axis_A": 0.0}, "structures": {"about": "Cartesian positions in Å, from r²SCAN+rVV10, of the guest and of 24 of the sheet's atoms about its way.", "cell": [[14.728, 0.0, 0.0], [-7.364, 12.755, 0.0], [0.0, 0.0, 14.0]], "empty": ["C -1.78 2.49 0.00", "O -0.58 1.81 0.00", "C -1.82 3.88 0.00", "C 1.82 -3.88 0.00", "O 0.58 -1.81 0.00", "C 1.78 -2.49 0.00", "O 1.86 0.41 0.00", "C 3.04 -0.30 0.00", "C 0.63 2.48 0.00", "C 1.84 1.78 0.00", "C 0.63 3.90 0.00", "C 2.98 -1.72 0.00", "C 4.27 0.37 0.00", "C 3.06 2.49 0.00", "C -4.27 -0.37 0.00", "C -4.30 -1.79 0.00", "C -3.06 -2.49 0.00", "C -3.04 0.30 0.00", "O -1.86 -0.41 0.00", "C -2.98 1.72 0.00", "C -0.63 -3.90 0.00", "C 0.59 -4.62 0.00", "C -1.84 -1.78 0.00", "C -0.63 -2.48 0.00"], "landing_from_above": ["Mg 0.00 0.00 1.16", "C -1.79 2.49 0.06", "O -0.54 1.80 0.10", "C -1.81 3.89 0.03", "C 1.81 -3.89 0.03", "O 0.54 -1.80 0.10", "C 1.79 -2.49 0.06", "O 1.83 0.44 0.10", "C 3.06 -0.31 0.06", "C 0.66 2.52 0.00", "C 1.86 1.83 0.00", "C 0.63 3.93 -0.04", "C 2.98 -1.72 0.06", "C 4.27 0.37 0.03", "C 3.08 2.51 -0.04", "C -4.27 -0.37 0.04", "C -4.31 -1.79 0.01", "C -3.08 -2.51 -0.02", "C -3.06 0.31 0.07", "O -1.83 -0.44 0.11", "C -2.98 1.72 0.06", "C -0.63 -3.93 -0.04", "C 0.60 -4.63 -0.01", "C -1.86 -1.83 0.01", "C -0.66 -2.52 0.00"], "top_of_the_path": ["Mg 0.00 0.00 0.66", "C -1.81 2.51 0.07", "O -0.53 1.82 0.14", "C -1.81 3.90 0.03", "C 1.81 -3.90 0.03", "O 0.53 -1.82 0.15", "C 1.81 -2.51 0.07", "O 1.84 0.46 0.14", "C 3.08 -0.32 0.07", "C 0.67 2.54 0.01", "C 1.87 1.85 0.01", "C 0.63 3.94 -0.03", "C 2.98 -1.72 0.06", "C 4.28 0.38 0.04", "C 3.10 2.52 -0.03", "C -4.28 -0.38 0.04", "C -4.32 -1.80 0.00", "C -3.10 -2.52 -0.03", "C -3.08 0.32 0.07", "O -1.84 -0.46 0.15", "C -2.98 1.72 0.06", "C -0.63 -3.94 -0.03", "C 0.60 -4.64 0.00", "C -1.87 -1.85 0.01", "C -0.67 -2.54 0.01"]}, "notes_on_the_results": {"doubts": ["The top is a crossing of two electronic states, and not a smooth saddle. Other functionals would put that crossing elsewhere, so their single points there are probably too low.", "The finer k-mesh moved r²SCAN+rVV10's barrier from 0.23 to 0.10 eV, so it probably depends on the cell's size too."]}, "run_times": ["relaxation with r²SCAN+rVV10 in our DFT code (2 atoms): 4 s on 8 vCPUs (AMD EPYC).", "starting structures, relaxed by the learned potential PET-MAD-S 1.6 (70 atoms): 58 s on 4 vCPUs (AMD EPYC).", "r²SCAN+rVV10 relaxations in our DFT code, with searches for lower electronic states, 7 runs (70 to 71 atoms): 95 to 189 s each on 16 vCPUs (AMD EPYC).", "a search for resting places and paths, by the learned potential PET-MAD-S 1.6 (71 atoms): 82 s on 8 vCPUs (Intel Xeon).", "r²SCAN+rVV10 climbing elastic band in our DFT code, with a search for lower electronic states at its top, 3 runs (71 atoms): 69 to 1,781 s each on 16 vCPUs (AMD EPYC).", "single points in our DFT code, with searches for lower electronic states, by r²SCAN+rVV10, rev-vdW-DF2, RPBE, 4 runs (1 to 71 atoms): 46 to 440 s each on 16 vCPUs (AMD EPYC).", "HSE06+rVV10 single point in our DFT code, started from r²SCAN+rVV10's, with searches for lower electronic states, 4 runs (1 to 71 atoms): 12 to 37 s each on one H200.", "single points in our DFT code, with searches for lower electronic states, by r²SCAN+rVV10 (70 atoms): 87 s on 16 vCPUs (AMD EPYC).", "r²SCAN+rVV10 relaxation of the solid metal in our DFT code (2 atoms): 24 s on 8 vCPUs (AMD EPYC)."]}